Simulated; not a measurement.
{"formula": "Ba2Rh", "space_group": "P-3m1", "property": "Bader charges", "method": {"name": "r²SCAN+rVV10, with Bader's analysis of the density", "program": "our DFT code", "known_error": "In our tests on over 100 crystals, our DFT code's and VASP's mean charges of an element differed by 0.01 e in the median, and by about 0.3 e at most, in perchlorates, where our DFT code's match a calculation with all the electrons."}, "notes": ["A Bader charge is not an oxidation state: in a salt it's usually smaller, and in an alloy it also counts how the atoms share the space.", "Our own script averages the atoms' charges, and gives any maximum of the density on a bond between two like atoms of a non-metal or metalloid to those atoms.", "Electrons between the atoms, as in an electride, count as an atom's unless the density has a maximum there."], "caution": "The crystal's structure or ground state is in some doubt; see the notes after the results.", "values": {"mean_charges_e": {"Ba": 0.84, "Rh": -1.68}, "mean_basin_volumes_Å3": {"Ba": 42.1, "Rh": 40.4}}, "structure": {"cell": {"a": 4.461, "c": 7.232}, "sites": [["Ba", "2d", "1/3", "2/3", 0.2217], ["Rh", "1a", 0, 0, 0]], "relaxed_in": "r²SCAN+rVV10", "starting_structure": "a calculated one from the Alexandria database"}, "ground_state": {"method": "r²SCAN+rVV10", "program": "our DFT code", "energy_above_hull_meV_per_atom": 54, "magnetic_order": "none"}, "notes_on_the_results": {"notes": ["The remaining notes are on the crystal's structure and ground state.", "Another structure of this formula, one built by analogy in space group Fm-3m, lies 30 meV per atom below the crystal."]}, "run_times": {"this_property": ["Our DFT code, r²SCAN+rVV10 single point with Bader charges (3 atoms, 2,025 k-points): 24 s on 4 vCPUs (Intel Xeon)."]}}